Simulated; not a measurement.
{"formula": "HoPtF7", "space_group": "P2_1/c", "property": "effective masses", "method": {"name": "r²SCAN without spin–orbit coupling or phonons, as the bare bands' conductivity masses, averaged over each edge's carriers at 300 K", "program": "Our DFT code and BoltzTraP2 26.3.1"}, "notes": ["A carrier's mass is the harmonic mean over directions.", "The distance to the next band is the least at one k-point, among the states within 0.1 eV of the edge.", "Spin–orbit coupling on its heavy atoms can change the masses markedly.", "Real 4f levels, which are left out, can lie within the gap, and then take the place of a band edge.", "Coordinates of k are in the reciprocal axes of the conventional cell.", "The remaining notes are on the crystal's structure and ground state.", "Ho is calculated as trivalent, with its 4f electrons held in the core, so their moment and levels are left out. Its PAW file is pslibrary's, regenerated with an added f projector that was set by agreement with VASP.", "The gap in r²SCAN is usually too narrow, but the 4f levels that are left out, above all Pr's and Tb's, can really lie inside a wide gap, and make the real one narrower still.", "With spin–orbit coupling a gap in r²SCAN is usually too narrow, so it needn't be nearer the real one than the gap without.", "The ground state's values with spin–orbit coupling are our DFT code's without it, plus the changes that VASP finds in r²SCAN, since our DFT code can't add it with our PAW files that hold 4f electrons in the core."], "caution": "Some of these results are doubtful; see the notes after them.", "values": {"electron_mass_mₑ": 5.2, "electron_masses_by_direction_mₑ": {"at 13° from the normal to the ab plane": 2.8, "at 13° from a": 8.4, "along b": 10}, "electron_density_of_states_mass_mₑ": 8.6, "effective_density_of_conduction_states_at_300_K_per_cm3": 6.3e+20, "conduction_bottom_at": "Γ", "distance_to_the_next_conduction_band_eV": 0.0, "hole_mass_mₑ": 7.6, "hole_masses_by_direction_mₑ": {"at 12° from the normal to the bc plane": 4.8, "along b": 9.3, "at 12° from c": 12}, "hole_density_of_states_mass_mₑ": 13, "effective_density_of_valence_states_at_300_K_per_cm3": 1.2e+21, "valence_top_at": "near k = (0.5, 0.4, 0)", "distance_to_the_next_valence_band_eV": 0.0}, "structure": {"cell": {"a": 8.734, "b": 5.421, "c": 11.801, "beta": 117.66}, "sites": [["Ho", "4e", 0.1863, 0.239, 0.2641], ["Pt", "4e", 0.2716, 0.742, 0.0424], ["F", "4e", 0.0218, 0.746, 0.949], ["F", "4e", 0.0337, 0.5933, 0.7316], ["F", "4e", 0.2551, 0.5537, 0.1759], ["F", "4e", 0.2749, 0.0629, 0.4572], ["F", "4e", 0.276, 0.0385, 0.1354], ["F", "4e", 0.294, 0.5634, 0.4132], ["F", "4e", 0.4787, 0.2257, 0.3601]], "relaxed_in": "r²SCAN", "starting_structure": "a calculated one from the Materials Project"}, "ground_state": {"method": "r²SCAN", "program": "our DFT code", "energy_above_hull_meV_per_atom": 0, "magnetic_order_without_4f_moments": "none"}, "notes_on_the_results": {"notes": ["The valence band comes within 0.02 eV of its top at Γ too.", "The remaining notes are on the crystal's structure and ground state.", "The ground state's band edges weren't searched for again with spin–orbit coupling, so its gap with that may be too wide."], "on_the_method": {"known_error": "We have no test on bands as narrow as its electrons' and holes', whose masses depend strongly on the functional, and whose real carriers often hop as small polarons."}}, "run_times": {"this_property": ["Our DFT code, r²SCAN single point with band energies, 5 runs (36 atoms, 24 k-points): from 21 s (bands at 39 k-points) to 64 s (bands at 320 k-points) on 16 vCPUs (AMD EPYC), summing to 3.9 min.", "Our DFT code, r²SCAN single point with band energies (36 atoms, 24 k-points, bands at 1 k-point): 28 s on 4 vCPUs (AMD EPYC).", "BoltzTraP2, band interpolation and Boltzmann transport (36 atoms, 20 bands, 499 irreducible k-points): 7 s on 4 vCPUs (Intel Xeon).", "Together these used 65 vCPU-minutes."]}}